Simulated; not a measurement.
{"formula": "C6H13Cl2CoN5O4", "space_group": "P-1", "property": "effective masses", "method": {"name": "r²SCAN+rVV10 without spin–orbit coupling or phonons, as the bare bands' conductivity masses, averaged over each edge's carriers at 300 K", "program": "The DFT code and BoltzTraP2 26.3.1"}, "notes": ["A carrier's mass is the harmonic mean over directions.", "The distance to the next band is the least at one k-point, among the states within 0.1 eV of the edge.", "The moments are held in their order, which a real crystal may have lost at 300 K. Another order, even of nearly the same energy, can halve or double a heavy mass.", "Values are capped at 50 mₑ. A heavier mass is only rough, and the interpolation's noise can make it far too light.", "The remaining notes are on the crystal's structure and ground state.", "Without a U, the gap in r²SCAN+rVV10 of a compound with moments on an open d shell can be several times too narrow.", "r²SCAN+rVV10 can choose the wrong magnetic order, or give one to a crystal that really has none."], "caution": "Some of these results are doubtful; see the notes after them.", "values": {"electron_mass_mₑ": 14, "electron_masses_by_direction_mₑ": {"along a": 5.3, "at 13° from the normal to the ac plane": "over 50", "at 10° from the normal to the ab plane": "over 50"}, "electron_density_of_states_mass_mₑ": 10, "effective_density_of_conduction_states_at_300_K_per_cm3": 7.9e+20, "distance_to_the_next_conduction_band_of_its_spin_eV": 0.0, "hole_mass_mₑ": "over 50", "hole_masses_by_direction_mₑ": {"at 8° from [110]": "over 50", "at 9° from the normal to the ab plane": "over 50", "at 20° from [1−10]": "over 50"}, "hole_density_of_states_mass_mₑ": 23, "effective_density_of_valence_states_at_300_K_per_cm3": 2.8e+21, "distance_to_the_next_valence_band_of_its_spin_eV": 0.0}, "structure": {"cell": {"a": 6.348, "b": 9.65, "c": 10.966, "alpha": 110.58, "beta": 96.63, "gamma": 105.78}, "sites": [["Co", "2i", 0.0816, 0.1386, 0.2967], ["C", "2i", 0.1843, 0.3444, 0.9106], ["C", "2i", 0.2267, 0.4891, 0.1533], ["C", "2i", 0.2467, 0.4903, 0.028], ["C", "2i", 0.2843, 0.6295, 0.2623], ["C", "2i", 0.3222, 0.6346, 0.0169], ["C", "2i", 0.3741, 0.7718, 0.1286], ["O", "2i", 0.0669, 0.8265, 0.5425], ["O", "2i", 0.2369, 0.1293, 0.1397], ["O", "2i", 0.2426, 0.3809, 0.3805], ["O", "2i", 0.3175, 0.5349, 0.6481], ["N", "2i", 0.0703, 0.1039, 0.7839], ["N", "2i", 0.1077, 0.1842, 0.708], ["N", "2i", 0.1172, 0.2004, 0.9114], ["N", "2i", 0.1808, 0.3359, 0.7855], ["N", "2i", 0.3563, 0.7657, 0.2476], ["H", "2i", 0.0107, 0.8485, 0.4664], ["H", "2i", 0.1632, 0.3806, 0.1662], ["H", "2i", 0.1764, 0.1306, 0.0539], ["H", "2i", 0.231, 0.862, 0.5617], ["H", "2i", 0.2488, 0.4306, 0.4768], ["H", "2i", 0.2659, 0.4673, 0.6957], ["H", "2i", 0.274, 0.6278, 0.6881], ["H", "2i", 0.2741, 0.6375, 0.3621], ["H", "2i", 0.337, 0.6417, 0.9219], ["H", "2i", 0.3932, 0.1336, 0.1449], ["H", "2i", 0.3987, 0.4071, 0.3711], ["H", "2i", 0.3938, 0.8716, 0.3288], ["H", "2i", 0.4322, 0.8876, 0.1274], ["Cl", "2i", 0.2452, 0.8436, 0.8326], ["Cl", "2i", 0.407, 0.1145, 0.4231]], "relaxed_in": "r²SCAN+rVV10", "starting_structure": "a measured one from the Crystallography Open Database"}, "ground_state": {"method": "r²SCAN+rVV10", "program": "dft", "energy_above_hull_meV_per_atom": 184, "magnetic_order": "antiferromagnetic"}, "notes_on_the_results": {"notes": ["Electrons: 5.28 mₑ along a, 67 at 13° from the normal to the ac plane and 160 at 10° from the normal to the ab plane, with a harmonic mean of 14.3. Their density-of-states mass, with all bands and valleys, is 10.0 mₑ. At the edge's own wavevector, the next band of its spin lies 0.20 eV higher. Among the states within 0.1 eV of the edge, that vertical distance falls to zero.", "Holes: 900 mₑ at 8° from [110], 1000 at 9° from the normal to the ab plane and 4000 at 20° from [1−10], with a harmonic mean of 1300. Their density-of-states mass, with all bands and valleys, is 23.4 mₑ. Two bands of one spin meet at the edge, to within 5 meV.", "The gap of these bands, 1.23 eV, is well under HSE06's, 3.04, but HSE06 can overstate the gaps of such compounds, so either may be the nearer.", "The magnetic cell is twice as large as the crystal's primitive cell. That folds the bands, so the next band can be the same one, brought from another wavevector.", "A check of the slopes at some points suggests that the interpolation makes the electrons about 13% too heavy.", "The remaining notes are on the crystal's structure and ground state.", "Its volume ends 5% smaller than in the measured structure from which it began. The calculation leaves out thermal and zero-point expansion."], "on_the_method": {"known_error": "We have no test on magnets or on crystals of molecules or on bands as narrow as its electrons' and holes', whose masses depend strongly on the functional, and whose real carriers often hop as small polarons."}}, "run_times": {"this_property": ["r²SCAN+rVV10 single point with band energies, 8 runs (124 atoms, 48 k-points, spin-polarised): from 68 s (bands at 1 k-point) to 6.3 min (bands at 160 k-points) on 16 vCPUs (AMD EPYC), summing to 35 min.", "BoltzTraP2, band interpolation and Boltzmann transport (124 atoms, 14 bands, 461 irreducible k-points): 5 s on 4 vCPUs (AMD EPYC).", "Together these used 9.3 vCPU-hours."]}}